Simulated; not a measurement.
{"material": "amorphous Al₀.₈Zr₀.₂O₁.₆ on Si", "family": "amorphous insulators on silicon, germanium and other cubic channels", "design": {"channel": "Si", "host": "Al", "guest": "Zr", "share": 0.2, "nitrogen": 0}, "what": "one periodic stack of amorphous Al₀.₈Zr₀.₂O₁.₆ and Si(001), with two interfaces", "formula": "Al40Zr10O96Si88", "method": "A stack is periodic, with two abrupt interfaces on Si(001), and has no native oxide, interlayer, hydrogen or fixed charge. The insulator has just enough extra anions to take the electrons of the faces' cut bonds. The insulator was melted and quenched between the faces by the learned potential PET-MAD, with every mass set to 25 u, under restraints that keep the channel whole, its back bonds free of anions, the anions apart and the film unpolarised. Then r²SCAN relaxed it for up to about eight steps at one k-point, with the channel's inner planes held, and lined up the two sides by the potentials at their atoms. The insulator's edges are medians over 6 cells of the glass alone, which PET-MAD quenched and r²SCAN relaxed. They are from PBE0 with 1/ε∞ of exact exchange, in one snapshot of PET-MAD's zero-point and 300 K vibrations. The channel's edges are HSE06's at r²SCAN's lattice, with the valence edge raised as spin–orbit coupling raises r²SCAN's. The code is our DFT code, but for the channel's lattice and spin–orbit shift and the glass's ε∞, which are VASP's.", "check_against_measurements": {"summary": "This method failed its check, against internal photoemission from one group on 12 channels and photoemission from seven groups on silicon. Between channels, a change in the insulator's conduction edge over the channel's valence edge was 0.68 eV off (root mean square), where 0.5 was allowed and predicting no change gives 0.70. A change of insulator was 0.69 eV off for electrons, against 0.64, and 0.87 for holes, against 0.92. Without silica, both were about twice as far off as predicting no change. Against internal photoemission, the conduction edges of insulators other than silica lay 0.5 eV too low on silicon, on average, and 0.5 eV too high on germanium. Barriers for holes were 0.7 eV too high on average, and Al₂O₃'s and HfO₂'s on silicon 0.9 to 2.3 eV too high. Nine of the alloy channels weren't compared, SiGe among them. The channel's gap, which the barrier for electrons subtracts, is unchecked, as are the density, the permittivity and the bonds.", "properties": {}}, "caveats": ["The potential feels no long-range field, and it sets where the ions near the interface end up, and so the interface's dipole. Melting eight pairs again in r²SCAN moved their mean barriers by up to 0.7 eV, and the standard errors leave that out.", "A stack has a gap if r²SCAN gives it over 0.3 eV at its one k-point. The others are averaged in, and the mean is unsound if they are the majority.", "By our own rule, a cell is partly crystallised if its cations' strongest Bragg peak is over half a perfect crystal's. Glassy ones have 0.15 to 0.4 of it, and some lie between.", "The hybrid's gaps of these glasses can miss those of real films by about 2 eV either way. Silica's is 9.9 eV against a measured 8.9 (Afanas'ev and Stesmans, 2000)."], "why_null": "On silicon, melts by this potential put the conduction edges of Al₂O₃, AlN and ZrO₂ 0.9 to 1.7 eV below those from internal photoemission, so such melts' barriers are left null where the cations are mostly Al or mostly Zr.", "against_photoemission": "This very pair wasn't compared. In the check's Al₂O₃ on Si, the insulator's conduction edge over the channel's valence edge is 1.37 eV below the median of 4 series of measurements (whose values span 0.6 eV), and the barrier for holes is 1.87 eV above the median of 6 series of measurements (whose values span 1.0 eV). This design may miss by another amount.", "this_stack": {"electron_barrier_ev": null, "hole_barrier_ev": null, "r2scan_gap_at_one_k_point_ev": 1.14}, "mean_of_all_stacks": {"electron_barrier_ev": null, "hole_barrier_ev": null, "percent_with_a_gap": 100.0}, "partly_crystallised": false, "strongest_bragg_peak_of_the_cations": 0.32, "mean_atom_of_the_channel_faces": {"bonds_to_insulator_anions": 2.0, "bonds_to_insulator_cations": 0.0, "bonds_along_the_face": 0.0, "share_with_under_four_bonds": 0.0}, "largest_force_left_ev_angstrom": 0.092, "quench_ps": 13.8, "structure_from_learned_potential": {"lattice_angstrom": [[10.88, 0.0, 0.0], [0.0, 10.88, 0.0], [0.0, 0.0, 31.435]], "sites_fractional": [["Si", 0.0236, 0.0122, 0.4347], ["Si", 0.2234, 0.2334, 0.4334], ["Si", 0.0133, 0.5044, 0.4316], ["Si", 0.2184, 0.7133, 0.4357], ["Si", 0.5241, 0.0086, 0.4312], ["Si", 0.7265, 0.217, 0.4377], ["Si", 0.5289, 0.518, 0.4385], ["Si", 0.7313, 0.7305, 0.4319], ["Si", 0.1235, 0.3706, 0.3872], ["Si", 0.3754, 0.1247, 0.3929], ["Si", 0.1247, 0.8661, 0.3917], ["Si", 0.377, 0.6186, 0.3943], ["Si", 0.6281, 0.371, 0.3939], ["Si", 0.8735, 0.1176, 0.3931], ["Si", 0.6288, 0.8717, 0.3868], ["Si", 0.8729, 0.6192, 0.3901], ["Si", 0.994, 0.2463, 0.3468], ["Si", 0.2511, 0.9971, 0.3484], ["Si", 0.9964, 0.7481, 0.347], ["Si", 0.2527, 0.4989, 0.3471], ["Si", 0.4991, 0.2504, 0.3485], ["Si", 0.7527, 0.999, 0.3459], ["Si", 0.4944, 0.7474, 0.3473], ["Si", 0.749, 0.4946, 0.3472], ["Si", 0.125, 0.125, 0.3028], ["Si", 0.375, 0.375, 0.3028], ["Si", 0.125, 0.625, 0.3028], ["Si", 0.375, 0.875, 0.3028], ["Si", 0.625, 0.125, 0.3028], ["Si", 0.875, 0.375, 0.3028], ["Si", 0.625, 0.625, 0.3028], ["Si", 0.875, 0.875, 0.3028], ["Si", 0.0, 0.0, 0.2596], ["Si", 0.25, 0.25, 0.2596], ["Si", 0.0, 0.5, 0.2596], ["Si", 0.25, 0.75, 0.2596], ["Si", 0.5, 0.0, 0.2596], ["Si", 0.75, 0.25, 0.2596], ["Si", 0.5, 0.5, 0.2596], ["Si", 0.75, 0.75, 0.2596], ["Si", 0.125, 0.375, 0.2163], ["Si", 0.375, 0.125, 0.2163], ["Si", 0.125, 0.875, 0.2163], ["Si", 0.375, 0.625, 0.2163], ["Si", 0.625, 0.375, 0.2163], ["Si", 0.875, 0.125, 0.2163], ["Si", 0.625, 0.875, 0.2163], ["Si", 0.875, 0.625, 0.2163], ["Si", 0.0, 0.25, 0.173], ["Si", 0.25, 0.0, 0.173], ["Si", 0.0, 0.75, 0.173], ["Si", 0.25, 0.5, 0.173], ["Si", 0.5, 0.25, 0.173], ["Si", 0.75, 0.0, 0.173], ["Si", 0.5, 0.75, 0.173], ["Si", 0.75, 0.5, 0.173], ["Si", 0.125, 0.125, 0.1298], ["Si", 0.375, 0.375, 0.1298], ["Si", 0.125, 0.625, 0.1298], ["Si", 0.375, 0.875, 0.1298], ["Si", 0.625, 0.125, 0.1298], ["Si", 0.875, 0.375, 0.1298], ["Si", 0.625, 0.625, 0.1298], ["Si", 0.875, 0.875, 0.1298], ["Si", 0.9992, 0.002, 0.0882], ["Si", 0.2464, 0.2503, 0.0886], ["Si", 0.9999, 0.5045, 0.0852], ["Si", 0.2535, 0.7441, 0.0861], ["Si", 0.5017, 0.9977, 0.0856], ["Si", 0.745, 0.255, 0.0867], ["Si", 0.5041, 0.5025, 0.0845], ["Si", 0.7485, 0.7481, 0.0844], ["Si", 0.1279, 0.3746, 0.0445], ["Si", 0.3653, 0.1223, 0.0468], ["Si", 0.1255, 0.8758, 0.0477], ["Si", 0.3788, 0.6231, 0.0392], ["Si", 0.6309, 0.3809, 0.0395], ["Si", 0.8743, 0.1305, 0.0465], ["Si", 0.621, 0.8687, 0.0391], ["Si", 0.8752, 0.6278, 0.0393], ["Si", 0.9823, 0.2698, 0.0035], ["Si", 0.2558, 0.983, 0.0024], ["Si", 0.9932, 0.7757, 0.0019], ["Si", 0.2818, 0.4616, 0.0013], ["Si", 0.4831, 0.2544, 0.0067], ["Si", 0.7742, 0.9845, 0.0051], ["Si", 0.4666, 0.7762, 0.9919], ["Si", 0.7808, 0.4835, 0.9918], ["O", 0.5758, 0.9916, 0.8088], ["O", 0.8364, 0.3874, 0.5545], ["O", 0.7389, 0.7452, 0.6886], ["O", 0.1809, 0.2523, 0.5922], ["O", 0.1508, 0.6892, 0.7266], ["O", 0.9682, 0.0966, 0.5906], ["Al", 0.7202, 0.8993, 0.6759], ["Al", 0.3733, 0.5973, 0.6628], ["Al", 0.5653, 0.5604, 0.8516], ["O", 0.8933, 0.8939, 0.9861], ["O", 0.0254, 0.0604, 0.8127], ["O", 0.4261, 0.0977, 0.7416], ["O", 0.0395, 0.2336, 0.524], ["Al", 0.292, 0.6844, 0.7544], ["O", 0.8284, 0.6514, 0.8382], ["O", 0.8807, 0.3725, 0.99], ["O", 0.0381, 0.0385, 0.732], ["Al", 0.9583, 0.7025, 0.8079], ["O", 0.5377, 0.1646, 0.9706], ["Al", 0.039, 0.2291, 0.6163], ["O", 0.0684, 0.7629, 0.8452], ["O", 0.1964, 0.1918, 0.8926], ["Al", 0.04, 0.5659, 0.7326], ["O", 0.7723, 0.0262, 0.5359], ["O", 0.1913, 0.014, 0.9581], ["Al", 0.2774, 0.5425, 0.9064], ["O", 0.7061, 0.4254, 0.6321], ["O", 0.6075, 0.7189, 0.8663], ["Zr", 0.2555, 0.7299, 0.5445], ["O", 0.2985, 0.105, 0.8112], ["Zr", 0.3671, 0.276, 0.6101], ["O", 0.5265, 0.2292, 0.6551], ["O", 0.1164, 0.4358, 0.708], ["O", 0.0285, 0.2065, 0.9614], ["O", 0.3419, 0.8316, 0.7603], ["O", 0.8833, 0.3632, 0.8704], ["Al", 0.9527, 0.896, 0.7248], ["O", 0.509, 0.6435, 0.6384], ["Al", 0.165, 0.0977, 0.6965], ["O", 0.2085, 0.4554, 0.8639], ["Zr", 0.5565, 0.6884, 0.5789], ["O", 0.1963, 0.2071, 0.742], ["Al", 0.7401, 0.2905, 0.8614], ["O", 0.9548, 0.4359, 0.4719], ["Al", 0.2586, 0.353, 0.6993], ["O", 0.3126, 0.4446, 0.6513], ["Zr", 0.1069, 0.5451, 0.6225], ["O", 0.3247, 0.3726, 0.5537], ["O", 0.346, 0.3213, 0.8162], ["Zr", 0.4062, 0.9659, 0.7943], ["Zr", 0.4364, 0.0668, 0.6759], ["Al", 0.8181, 0.0329, 0.5907], ["O", 0.4827, 0.9158, 0.4689], ["O", 0.4835, 0.4523, 0.4814], ["O", 0.9898, 0.9726, 0.4842], ["O", 0.9304, 0.7891, 0.7643], ["O", 0.7729, 0.2537, 0.4871], ["Al", 0.106, 0.113, 0.9266], ["O", 0.6386, 0.1858, 0.8876], ["O", 0.0371, 0.1651, 0.6681], ["Al", 0.7425, 0.4864, 0.5812], ["Al", 0.8729, 0.9304, 0.9288], ["O", 0.1454, 0.5962, 0.5655], ["O", 0.4199, 0.5366, 0.8772], ["Al", 0.6842, 0.2653, 0.643], ["O", 0.7442, 0.0184, 0.9526], ["O", 0.1917, 0.9039, 0.5645], ["Al", 0.3454, 0.4813, 0.8278], ["O", 0.2733, 0.6248, 0.8068], ["O", 0.1274, 0.1187, 0.4421], ["Al", 0.8015, 0.869, 0.5197], ["Al", 0.2077, 0.2692, 0.5307], ["O", 0.3763, 0.0836, 0.6106], ["Al", 0.4914, 0.8215, 0.8907], ["Al", 0.9552, 0.357, 0.6922], ["Al", 0.2355, 0.7438, 0.8463], ["O", 0.9471, 0.2555, 0.7405], ["O", 0.5713, 0.9545, 0.6733], ["O", 0.2438, 0.103, 0.532], ["Al", 0.9038, 0.1316, 0.7042], ["O", 0.5331, 0.3041, 0.5645], ["O", 0.2804, 0.2114, 0.6707], ["Al", 0.055, 0.1694, 0.7732], ["O", 0.9168, 0.8419, 0.5583], ["Al", 0.3381, 0.0032, 0.5641], ["Al", 0.3456, 0.2222, 0.7679], ["Al", 0.6607, 0.0479, 0.85], ["Al", 0.9111, 0.3308, 0.51], ["O", 0.8209, 0.9896, 0.708], ["Al", 0.1717, 0.8102, 0.6808], ["O", 0.6072, 0.526, 0.5537], ["O", 0.4171, 0.8488, 0.5585], ["O", 0.3856, 0.36, 0.7364], ["O", 0.6287, 0.6293, 0.4493], ["O", 0.3866, 0.3584, 0.9892], ["Zr", 0.6431, 0.1807, 0.538], ["O", 0.4015, 0.6113, 0.5516], ["O", 0.0983, 0.2846, 0.8146], ["O", 0.7607, 0.5258, 0.9429], ["O", 0.254, 0.7596, 0.4836], ["O", 0.8149, 0.2469, 0.6764], ["O", 0.2329, 0.5042, 0.9559], ["Zr", 0.0373, 0.4366, 0.8412], ["O", 0.3673, 0.8866, 0.9937], ["O", 0.0037, 0.3818, 0.635], ["Al", 0.8244, 0.5112, 0.8915], ["O", 0.2505, 0.3, 0.4775], ["O", 0.717, 0.1603, 0.5996], ["Zr", 0.0679, 0.0327, 0.5379], ["O", 0.4875, 0.7539, 0.9416], ["O", 0.8723, 0.7805, 0.9082], ["O", 0.7862, 0.9368, 0.8577], ["O", 0.6788, 0.4501, 0.8639], ["O", 0.7881, 0.1552, 0.8333], ["O", 0.9005, 0.5135, 0.7056], ["O", 0.0558, 0.7397, 0.9581], ["O", 0.7508, 0.6479, 0.6009], ["O", 0.6499, 0.8165, 0.5388], ["Al", 0.0409, 0.7057, 0.9036], ["O", 0.2405, 0.6878, 0.6486], ["Zr", 0.7336, 0.5707, 0.6779], ["Al", 0.6056, 0.0883, 0.9306], ["O", 0.3896, 0.5989, 0.7203], ["O", 0.6262, 0.4947, 0.719], ["Al", 0.8722, 0.7646, 0.6059], ["O", 0.4954, 0.5193, 0.8008], ["O", 0.9846, 0.5561, 0.8924], ["O", 0.3687, 0.8403, 0.8517], ["O", 0.7973, 0.8045, 0.4699], ["O", 0.2134, 0.6867, 0.8978], ["O", 0.9738, 0.6556, 0.6284], ["Al", 0.4889, 0.4862, 0.745], ["Al", 0.4623, 0.4515, 0.5363], ["O", 0.5068, 0.0584, 0.5389], ["O", 0.2525, 0.9596, 0.6837], ["O", 0.7908, 0.9043, 0.6243], ["O", 0.9724, 0.032, 0.9019], ["Al", 0.2329, 0.2244, 0.8425], ["O", 0.1148, 0.6081, 0.4463], ["O", 0.0161, 0.5534, 0.7895], ["Al", 0.7642, 0.7747, 0.8652], ["Al", 0.9114, 0.0506, 0.8477], ["Al", 0.5271, 0.9072, 0.5208], ["O", 0.6184, 0.1158, 0.4542], ["O", 0.0199, 0.8481, 0.6778], ["O", 0.5636, 0.9681, 0.8954]]}, "structure_after_r2scan": {"lattice_angstrom": [[10.88, 0.0, 0.0], [0.0, 10.88, 0.0], [0.0, 0.0, 31.435]], "sites_fractional": [["Si", 0.0265, 0.0159, 0.4333], ["Si", 0.2259, 0.2359, 0.4318], ["Si", 0.0158, 0.5079, 0.4289], ["Si", 0.2221, 0.7137, 0.4356], ["Si", 0.5267, 0.0121, 0.4303], ["Si", 0.7292, 0.2215, 0.4367], ["Si", 0.5331, 0.5211, 0.4363], ["Si", 0.7347, 0.733, 0.4299], ["Si", 0.1255, 0.372, 0.3862], ["Si", 0.3773, 0.1265, 0.3927], ["Si", 0.1276, 0.8673, 0.392], ["Si", 0.3788, 0.6203, 0.394], ["Si", 0.6304, 0.373, 0.3929], ["Si", 0.8752, 0.1202, 0.3928], ["Si", 0.6307, 0.8749, 0.3863], ["Si", 0.875, 0.6219, 0.3887], ["Si", 0.9955, 0.2478, 0.3461], ["Si", 0.2523, 0.9983, 0.3481], ["Si", 0.9992, 0.7502, 0.3465], ["Si", 0.2544, 0.5007, 0.3465], ["Si", 0.5009, 0.251, 0.3479], ["Si", 0.7542, 0.001, 0.3452], ["Si", 0.4959, 0.749, 0.3469], ["Si", 0.7507, 0.4964, 0.3463], ["Si", 0.125, 0.125, 0.3028], ["Si", 0.375, 0.375, 0.3028], ["Si", 0.125, 0.625, 0.3028], ["Si", 0.375, 0.875, 0.3028], ["Si", 0.625, 0.125, 0.3028], ["Si", 0.875, 0.375, 0.3028], ["Si", 0.625, 0.625, 0.3028], ["Si", 0.875, 0.875, 0.3028], ["Si", 0.0, 0.0, 0.2596], ["Si", 0.25, 0.25, 0.2596], ["Si", 0.0, 0.5, 0.2596], ["Si", 0.25, 0.75, 0.2596], ["Si", 0.5, 0.0, 0.2596], ["Si", 0.75, 0.25, 0.2596], ["Si", 0.5, 0.5, 0.2596], ["Si", 0.75, 0.75, 0.2596], ["Si", 0.125, 0.375, 0.2163], ["Si", 0.375, 0.125, 0.2163], ["Si", 0.125, 0.875, 0.2163], ["Si", 0.375, 0.625, 0.2163], ["Si", 0.625, 0.375, 0.2163], ["Si", 0.875, 0.125, 0.2163], ["Si", 0.625, 0.875, 0.2163], ["Si", 0.875, 0.625, 0.2163], ["Si", 0.0, 0.25, 0.173], ["Si", 0.25, 0.0, 0.173], ["Si", 0.0, 0.75, 0.173], ["Si", 0.25, 0.5, 0.173], ["Si", 0.5, 0.25, 0.173], ["Si", 0.75, 0.0, 0.173], ["Si", 0.5, 0.75, 0.173], ["Si", 0.75, 0.5, 0.173], ["Si", 0.125, 0.125, 0.1298], ["Si", 0.375, 0.375, 0.1298], ["Si", 0.125, 0.625, 0.1298], ["Si", 0.375, 0.875, 0.1298], ["Si", 0.625, 0.125, 0.1298], ["Si", 0.875, 0.375, 0.1298], ["Si", 0.625, 0.625, 0.1298], ["Si", 0.875, 0.875, 0.1298], ["Si", 0.9984, 0.0017, 0.0874], ["Si", 0.2439, 0.2531, 0.0884], ["Si", 0.9988, 0.5066, 0.0852], ["Si", 0.2503, 0.7469, 0.0853], ["Si", 0.4987, 0.0003, 0.0852], ["Si", 0.7457, 0.2539, 0.0866], ["Si", 0.5004, 0.5058, 0.0845], ["Si", 0.7456, 0.7521, 0.0843], ["Si", 0.1264, 0.3789, 0.0436], ["Si", 0.3607, 0.1246, 0.0463], ["Si", 0.1212, 0.8754, 0.0449], ["Si", 0.3757, 0.6282, 0.0377], ["Si", 0.6259, 0.3804, 0.0412], ["Si", 0.8752, 0.1308, 0.0448], ["Si", 0.618, 0.8729, 0.0375], ["Si", 0.8734, 0.6329, 0.0397], ["Si", 0.9812, 0.2744, 0.0027], ["Si", 0.2507, 0.988, 0.001], ["Si", 0.9859, 0.7779, 0.9982], ["Si", 0.2778, 0.4681, 0.9995], ["Si", 0.4762, 0.2604, 0.0071], ["Si", 0.772, 0.9872, 0.0029], ["Si", 0.4619, 0.7833, 0.9904], ["Si", 0.7748, 0.4841, 0.9971], ["O", 0.5681, 0.0091, 0.8078], ["O", 0.8579, 0.4012, 0.5536], ["O", 0.7374, 0.7553, 0.6862], ["O", 0.1796, 0.2717, 0.5897], ["O", 0.1662, 0.7021, 0.7156], ["O", 0.9693, 0.1055, 0.5858], ["Al", 0.7237, 0.9088, 0.6734], ["Al", 0.3816, 0.6086, 0.6596], ["Al", 0.5608, 0.5729, 0.8508], ["O", 0.8867, 0.8962, 0.9811], ["O", 0.0021, 0.0685, 0.8067], ["O", 0.4229, 0.1135, 0.7397], ["O", 0.0447, 0.2381, 0.5204], ["Al", 0.2948, 0.6981, 0.7494], ["O", 0.8123, 0.7142, 0.8174], ["O", 0.8764, 0.3759, 0.9904], ["O", 0.0508, 0.0424, 0.7282], ["Al", 0.9587, 0.721, 0.7991], ["O", 0.5305, 0.1739, 0.97], ["Al", 0.0375, 0.238, 0.6127], ["O", 0.0654, 0.778, 0.8377], ["O", 0.1923, 0.1966, 0.8897], ["Al", 0.0272, 0.6037, 0.7268], ["O", 0.7693, 0.0281, 0.533], ["O", 0.1819, 0.0229, 0.9575], ["Al", 0.2673, 0.5535, 0.9038], ["O", 0.7113, 0.4326, 0.6286], ["O", 0.6026, 0.7318, 0.8642], ["Zr", 0.264, 0.7315, 0.5456], ["O", 0.2836, 0.1166, 0.8068], ["Zr", 0.3686, 0.2853, 0.6076], ["O", 0.5287, 0.2423, 0.6517], ["O", 0.1101, 0.4578, 0.7041], ["O", 0.0269, 0.2246, 0.9581], ["O", 0.3425, 0.8453, 0.758], ["O", 0.88, 0.3625, 0.8744], ["Al", 0.9699, 0.9021, 0.7148], ["O", 0.5276, 0.6399, 0.6383], ["Al", 0.1701, 0.1082, 0.6921], ["O", 0.1953, 0.4697, 0.8598], ["Zr", 0.5685, 0.6922, 0.5771], ["O", 0.192, 0.2244, 0.7378], ["Al", 0.7332, 0.3023, 0.8616], ["O", 0.9541, 0.4389, 0.4686], ["Al", 0.2502, 0.3673, 0.6976], ["O", 0.3087, 0.4601, 0.6491], ["Zr", 0.1164, 0.5433, 0.621], ["O", 0.3335, 0.3771, 0.5511], ["O", 0.3361, 0.3331, 0.8139], ["Zr", 0.3998, 0.98, 0.7925], ["Zr", 0.4405, 0.0815, 0.674], ["Al", 0.8209, 0.0374, 0.5871], ["O", 0.4865, 0.9183, 0.4679], ["O", 0.4907, 0.456, 0.4798], ["O", 0.9902, 0.9761, 0.483], ["O", 0.9626, 0.7659, 0.7456], ["O", 0.7749, 0.2598, 0.4865], ["Al", 0.1011, 0.1238, 0.9254], ["O", 0.6321, 0.1986, 0.8879], ["O", 0.0411, 0.1617, 0.6622], ["Al", 0.7575, 0.4954, 0.5791], ["Al", 0.8616, 0.9428, 0.9233], ["O", 0.156, 0.5926, 0.5639], ["O", 0.4107, 0.5482, 0.8742], ["Al", 0.6866, 0.2731, 0.6382], ["O", 0.7369, 0.0269, 0.9509], ["O", 0.2005, 0.9104, 0.5614], ["Al", 0.3391, 0.4938, 0.8246], ["O", 0.2713, 0.6367, 0.8018], ["O", 0.1313, 0.1206, 0.4425], ["Al", 0.8096, 0.873, 0.5172], ["Al", 0.2114, 0.2783, 0.5282], ["O", 0.3777, 0.0951, 0.6083], ["Al", 0.4847, 0.8324, 0.8896], ["Al", 0.951, 0.3768, 0.6906], ["Al", 0.2297, 0.754, 0.842], ["O", 0.9496, 0.2621, 0.7347], ["O", 0.5777, 0.9716, 0.6721], ["O", 0.2486, 0.1131, 0.5313], ["Al", 0.9091, 0.1402, 0.698], ["O", 0.541, 0.3102, 0.5622], ["O", 0.2816, 0.2264, 0.668], ["Al", 0.052, 0.1762, 0.7692], ["O", 0.923, 0.8523, 0.5572], ["Al", 0.3448, 0.0102, 0.5618], ["Al", 0.3387, 0.2364, 0.7651], ["Al", 0.6484, 0.0662, 0.8499], ["Al", 0.9167, 0.3364, 0.5078], ["O", 0.8337, 0.9939, 0.7038], ["Al", 0.1866, 0.8223, 0.6715], ["O", 0.6209, 0.5319, 0.5513], ["O", 0.4257, 0.8516, 0.5586], ["O", 0.3782, 0.3759, 0.7345], ["O", 0.6316, 0.6332, 0.4474], ["O", 0.3822, 0.3642, 0.9878], ["Zr", 0.6425, 0.1817, 0.5341], ["O", 0.4138, 0.6134, 0.552], ["O", 0.0874, 0.2918, 0.8119], ["O", 0.7512, 0.5281, 0.9478], ["O", 0.2606, 0.7549, 0.4844], ["O", 0.8154, 0.2521, 0.672], ["O", 0.2297, 0.5103, 0.9534], ["Zr", 0.0251, 0.4478, 0.837], ["O", 0.3641, 0.8959, 0.9891], ["O", 0.0034, 0.3876, 0.6341], ["Al", 0.82, 0.5007, 0.8996], ["O", 0.2545, 0.3071, 0.4752], ["O", 0.7191, 0.1653, 0.5957], ["Zr", 0.074, 0.0388, 0.5352], ["O", 0.4824, 0.7589, 0.9396], ["O", 0.8686, 0.7936, 0.9008], ["O", 0.775, 0.9617, 0.8609], ["O", 0.6807, 0.4664, 0.8647], ["O", 0.7752, 0.1742, 0.8303], ["O", 0.8911, 0.5292, 0.7016], ["O", 0.0419, 0.7357, 0.9537], ["O", 0.7632, 0.6557, 0.5995], ["O", 0.657, 0.8181, 0.5369], ["Al", 0.0269, 0.7189, 0.8982], ["O", 0.2623, 0.7067, 0.639], ["Zr", 0.7193, 0.5812, 0.6742], ["Al", 0.5973, 0.0974, 0.9305], ["O", 0.3975, 0.6136, 0.7171], ["O", 0.6232, 0.4967, 0.7166], ["Al", 0.8857, 0.7739, 0.6056], ["O", 0.4941, 0.5265, 0.7997], ["O", 0.9576, 0.5752, 0.8832], ["O", 0.3627, 0.8499, 0.8495], ["O", 0.8026, 0.8056, 0.4681], ["O", 0.1985, 0.6946, 0.8928], ["O", 0.9893, 0.6621, 0.6265], ["Al", 0.4874, 0.4967, 0.7434], ["Al", 0.4739, 0.4557, 0.5346], ["O", 0.5051, 0.0602, 0.5371], ["O", 0.2637, 0.9732, 0.679], ["O", 0.7945, 0.9115, 0.622], ["O", 0.9665, 0.0475, 0.8992], ["Al", 0.2234, 0.2353, 0.8398], ["O", 0.1164, 0.6104, 0.4453], ["O", 0.0114, 0.564, 0.7856], ["Al", 0.757, 0.7952, 0.8586], ["Al", 0.9002, 0.0724, 0.8462], ["Al", 0.5329, 0.9086, 0.5196], ["O", 0.62, 0.1211, 0.454], ["O", 0.0353, 0.8668, 0.6661], ["O", 0.5504, 0.9821, 0.8941]]}, "definitions": "The barrier for holes is the channel's valence edge less the insulator's, and that for electrons is the insulator's conduction edge less the channel's. By our own rule, the glass's valence edge passes over one filled level for every 20 anions, which in oxides usually puts it 0.2 to 0.7 eV under the highest, and with nitrogen can put it further. Its conduction edge passes over up to as many empty levels that are spread over fewer than ten atoms.", "run_times": ["r²SCAN and HSE06 on the channel's crystal in our DFT code (8 atoms): 26 s on 16 vCPUs (Intel Xeon).", "melt, quench and vibrations of the glass with PET-MAD, 6 runs (117 atoms): 1,742 to 2,036 s each on 4 vCPUs (AMD EPYC).", "r²SCAN relaxation of the glass in our DFT code, 6 runs (117 atoms): 76 to 155 s each on 16 vCPUs (AMD EPYC).", "levels of the glass in our DFT code, once with HSE06 and twice with dielectric-dependent PBE0, 6 runs (117 atoms): 183 to 351 s each on 16 vCPUs (AMD EPYC, Intel Xeon).", "melt and quench of the insulator on the channel with PET-MAD, 10 runs (234 atoms): 627 to 1,438 s each on 16 vCPUs (AMD EPYC, Intel Xeon).", "r²SCAN relaxation of the stack in our DFT code, 10 runs (234 atoms): 113 to 273 s each on 16 vCPUs (AMD EPYC, Intel Xeon)."]}